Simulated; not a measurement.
{"formula": "CdSiAs2", "space_group": "I-42d", "property": "the electronic and static permittivities, Born charges and optical vibrations at Γ", "method": {"name": "the dielectric response, starting from the crystal as relaxed in HSE06+D3", "program": "our DFT code", "run_in": "HSE06+D3", "as_run": ["Our DFT code calculated the response to a field and the vibrations at Γ by perturbation theory in HSE06+D3, for the relaxed crystal. The force constants come from a coarser k-mesh than usual, and are corrected by the change that r²SCAN shows between the two."], "by_quantity": ["birefringence: HSE06+D3, of the electrons alone, at long wavelengths; in size", "refractive index: HSE06+D3, of the electrons alone, at long wavelengths"], "in_general": "Perturbation theory gives the electronic permittivity and, except in most magnets, the Born charges. Where it can't take the ground state's functional, another stands in. Harmonic vibrations give the ions' part. Against measurements, r²SCAN's electronic permittivity was typically 5% off (HSE06's 2%), at worst 31% high or 66% low, and the top frequency 3%. Across 120 crystals, r²SCAN's static permittivity was typically 4% off below 20, and 21% above. Our DFT code gives the electrons' response and force constants. A repeat uses VASP. Our own scripts take slopes where runs give only forces or Berry phases, impose symmetry and sum rules, find the modes, and apply Gonze and Lee's formulas."}, "notes": ["Our DFT code calculated the response to a field and the vibrations at Γ by perturbation theory in HSE06+D3, for the relaxed crystal. The force constants come from a coarser k-mesh than usual, and are corrected by the change that r²SCAN shows between the two."], "values": {"electronic_permittivity": 10.37, "static_permittivity": 12.3, "refractive_index": 3.22, "birefringence": 0.03, "lowest_optical_vibration_at_Γ_in_cm⁻¹": 49, "highest_vibration_at_Γ_without_the_longitudinal_shift_in_cm⁻¹": 416, "highest_vibration_at_Γ_with_the_longitudinal_shift_in_cm⁻¹": 429}, "structure": {"cell": {"a": 5.839, "c": 10.792}, "sites": [["Cd", "4a", 0, 0, 0], ["Si", "4b", 0, 0, 0.5], ["As", "8d", 0.29, 0.25, 0.125]], "relaxed_in": "HSE06+D3", "starting_structure": "a calculated one from the Materials Project"}, "notes_on_the_results": {"notes": ["Electronic permittivity ε∞, with the ions held: 10.43 in the plane of a and b and 10.24 along c, with a mean of 10.37. Well below the gap and above the vibrations, the mean gives a refractive index of 3.220, and the birefringence is 0.030, with the lower index for a field along c.", "Born charges in e, as means over directions: Cd +2.04 (principal values +1.69, +2.22 and +2.22), Si +1.96, As −2.00 (principal values −2.18, −2.04 and −1.79).", "Static permittivity, with the ions free and the cell held: 12.5 in the plane of a and b and 11.9 along c, with a mean of 12.3. Of the 1.95 that the ions add to the mean, 0.44 comes from the vibration at 416 cm⁻¹ (kinetic energy 78% Si and 22% As), 0.41 from that at 189 cm⁻¹ (54% As and 37% Cd) and 0.31 from that at 119 cm⁻¹ (55% As, 28% Cd and 18% Si). The polar vibrations' mean frequency, weighted by what each adds and taken over inverse squares, is 182 cm⁻¹. That leaves out those under 86 cm⁻¹, which together add only 0.06.", "Optical vibrations at Γ, without the longitudinal shift, in cm⁻¹: 49* (×2), 80, 86*, 119* (×2), 189* (×2), 193, 207, 208* (×2), 211*, 224, 238, 398* (×2), 400*, 408, 416* (×2). Those marked * are infrared-active. The lowest one's kinetic energy is 62% Cd and 36% As, and the highest one's 78% Si and 22% As. With the field that a long polar wave brings, the highest frequency in any direction is 429 cm⁻¹."]}, "run_times": {"this_calculation": ["Our DFT code, HSE06+D3 DFPT Γ-point phonons with their ground state (8 atoms, 32 k-points): 4.6 min on 16 vCPUs (AMD EPYC).", "Our DFT code, r²SCAN DFPT Γ-point phonons with their ground state (8 atoms, 32 k-points): 2.2 min on 4 vCPUs (Intel Xeon).", "Our DFT code, r²SCAN DFPT Γ-point phonons with their ground state (8 atoms, 147 k-points): 99 s on 16 vCPUs (AMD EPYC).", "Our DFT code, HSE06 single point (8 atoms, 75 k-points): 33 s on 16 vCPUs (AMD EPYC).", "Our DFT code, HSE06 DFPT permittivity and Born charges with their ground state (8 atoms, 75 k-points, 1,600-point non-uniform k-mesh for the field's response in a reduced basis, 2×2×2 k-mesh for the exact exchange in that response): 53 min on 32 vCPUs (AMD EPYC).", "Together these used 30 vCPU-hours."]}}